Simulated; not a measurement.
{"formula": "Cs2CeAg2Se4", "space_group": "C2/m", "property": "spin–orbit splittings at the band edges", "method": {"name": "r²SCAN with spin–orbit coupling", "program": "dft", "known_error": "In our tests on 11 semiconductors with no atom heavier than tellurium, r²SCAN's split-off energies were typically 5% under the measured ones (in Carrier and Wei, arXiv:cond-mat/0403409), while its gaps are usually too narrow, and its spin splittings have had only one test against measurement (Sakano et al., arXiv:1205.3005)."}, "notes": ["The bands, and so the gap, were made self-consistent with spin–orbit coupling, with no atom moved.", "The crystal has an inversion, which with time reversal keeps every level twofold, so no band's spins are split.", "Coordinates of k are in the reciprocal axes of the conventional cell.", "The remaining notes are on the crystal's structure and ground state.", "r²SCAN leaves the 4f electron of trivalent Ce at the Fermi level, which can make an insulator a metal. A partly filled 4f shell has several states in r²SCAN, and a calculation can end in one that is up to 0.1 eV per atom above the lowest.", "r²SCAN+rVV10 puts Cu's and Ag's filled d levels too high, so such a compound's gap is typically 0.6 to 1.1 eV too narrow, and can close."], "caution": "The crystal's structure or ground state is in some doubt; see the notes after the results.", "structure": {"cell": {"a": 15.595, "b": 4.309, "c": 8.402, "beta": 108.58}, "sites": [["Cs", "4i", 0.1358, 0, 0.5674], ["Ag", "4i", 0.319, 0, 0.0174], ["Ce", "2a", 0, 0, 0], ["Se", "4i", 0.1903, 0, 0.1785], ["Se", "4i", 0.4871, 0, 0.2244]], "relaxed_in": "r²SCAN+rVV10", "starting_structure": "a calculated one from the Alexandria database"}, "values": {"r²SCAN_gap_without_the_coupling_eV": 0.43, "r²SCAN_gap_with_the_coupling_eV": 0.3, "valence_top_at": "Γ", "conduction_bottom_at": "near k = (0, 0.5, 0)", "valence_spin_splitting_meV": 0, "valence_spin_splitting_coefficient_α_eV_Å": 0, "conduction_spin_splitting_meV": 0, "conduction_spin_splitting_coefficient_α_eV_Å": 0}, "ground_state": {"method": "r²SCAN+rVV10", "program": "dft", "energy_above_hull_meV_per_atom": 0, "magnetic_order": "none"}, "notes_on_the_results": {"notes": ["Without the coupling, neither edge is a threefold level that lies clear of the other bands, so no split-off energy is given.", "The remaining notes are on the crystal's structure and ground state.", "Its Ce comes out tetravalent, with no moment, which is doubtful in a compound without N, O, F or Cl: in our tests Ce was trivalent in all 30 such compounds that had a gap and a measured structure, though most of their formulas ask for that. So the real crystal, if it exists, may have moments on Ce, and then a narrower gap or none, whatever the method's usual error."]}, "run_times": {"this_property": ["r²SCAN single point, 2 runs (9 atoms): 11 s (36 k-points) and 18 s (144 k-points) on 4 vCPUs.", "r²SCAN single point with band energies (9 atoms, 96 k-points, bands at 138 k-points): 16 s on 16 vCPUs (AMD EPYC).", "r²SCAN single point with band energies (9 atoms, 96 k-points, bands at 31 k-points): 40 s on 4 vCPUs (Intel Xeon).", "r²SCAN+SOC single point with band energies (9 atoms, 60 k-points, with a search for the band edges over many further k-points): 23 s on 16 vCPUs (AMD EPYC).", "Together these used 15 vCPU-minutes."]}}